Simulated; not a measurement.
{"formula": "TiS", "space_group": "P-6m2", "property": "Seebeck coefficient against doping and temperature", "of": {"carriers": "electrons"}, "method": {"name": "Boltzmann equation at a constant relaxation time, on HSE06's bands with spin–orbit coupling, as our own script fitted them to its levels and r²SCAN's", "program": "The DFT code and BoltzTraP2 26.3.1", "known_error": "In our tests on five undoped semimetals at 300 K, it had the wrong sign in two, and missed the measured coefficients by 8 to 79 μV/K, while it gave another, Fe₂VAl, a false gap of about 1 eV. Our only test on a doped crystal whose bands overlap by over 0.1 eV in r²SCAN was Cu₃SbSe₄, which is really a semiconductor, and there it missed measured coefficients by up to 370 μV/K."}, "notes": ["BoltzTraP2 interpolated the bands from 383 k-points that symmetry leaves distinct, and misses further points near the edges by about 7 meV.", "Each mass is that of one parabolic band with as many electrons and the same conductivity or Seebeck coefficient. Those are of the electrons alone, and count the undoped crystal's own among them.", "The values without an axis are for grains of all orientations side by side.", "While one sign of carrier conducts, the coefficient depends on how the relaxation time changes with energy, and not on its length. The second set of values has scattering in proportion to the density of states, which in doped crystals missed measurements by more, nearly always falling short, and sometimes had the wrong sign. Among undoped semimetals it had the measured sign in CoSi, NbP, NbAs and TaAs, but on r²SCAN's bands not in Fe₂VAl.", "Doping only moves the Fermi level in the static crystal's bands, which is crude at 10²¹ per cm³. Phonon drag and polarons are left out, and whether the crystal can be so doped or so heated isn't calculated."], "caution": "Some of these results are doubtful; see the notes after them.", "structure": {"cell": {"a": 3.266, "c": 3.212}, "sites": [["Ti", "1a", 0, 0, 0], ["S", "1d", "1/3", "2/3", 0.5]], "relaxed_in": "r²SCAN", "starting_structure": "a calculated one from the Materials Project"}, "values": {"net_doping_per_cm3": [1e+18, 1e+19, 1e+20, 1e+21], "seebeck_coefficient_microvolt_per_K": {"300 K": [6, 6, 3, -7], "600 K": [20, 20, 16, -14], "900 K": [32, 31, 27, -19]}, "seebeck_coefficient_with_scattering_by_density_of_states_microvolt_per_K": {"300 K": [23, 22, 16, 3], "600 K": [39, 39, 36, 10], "900 K": [41, 41, 41, 20]}, "seebeck_coefficient_by_axis_microvolt_per_K": {"a": {"300 K": [5, 5, 3, -9], "600 K": [23, 22, 17, -17], "900 K": [37, 37, 31, -20]}, "c": {"300 K": [8, 7, 5, -3], "600 K": [16, 16, 13, -7], "900 K": [19, 19, 16, -17]}}, "conductivity_over_relaxation_time_1e18_per_ohm_m_s": {"300 K": [37, 37, 36, 39], "600 K": [40, 40, 39, 40], "900 K": [45, 45, 44, 43]}, "conductivity_over_relaxation_time_by_axis_1e18_per_ohm_m_s": {"a": {"300 K": [37, 37, 36, 39], "600 K": [40, 40, 40, 41], "900 K": [46, 46, 45, 45]}, "c": {"300 K": [37, 37, 36, 37], "600 K": [39, 39, 39, 38], "900 K": [42, 42, 41, 40]}}, "undoped_seebeck_coefficient_microvolt_per_K": {"300 K": 6, "600 K": 21, "900 K": 32}, "undoped_seebeck_coefficient_with_scattering_by_density_of_states_microvolt_per_K": {"300 K": 23, "600 K": 39, "900 K": 41}, "undoped_seebeck_coefficient_by_axis_microvolt_per_K": {"a": {"300 K": 5, "600 K": 23, "900 K": 37}, "c": {"300 K": 8, "600 K": 16, "900 K": 19}}, "undoped_conductivity_over_relaxation_time_1e18_per_ohm_m_s": {"300 K": 37, "600 K": 40, "900 K": 45}, "undoped_conductivity_over_relaxation_time_by_axis_1e18_per_ohm_m_s": {"a": {"300 K": 37, "600 K": 40, "900 K": 46}, "c": {"300 K": 37, "600 K": 39, "900 K": 42}}, "undoped_carriers_of_each_sign_per_cm3": {"300 K": 3.2e+20, "600 K": 3.8e+20, "900 K": 4.8e+20}, "fermi_level_above_the_conduction_band_bottom_eV": {"300 K": [0.06, 0.06, 0.08, 0.2], "600 K": [0.06, 0.06, 0.07, 0.2], "900 K": [0.05, 0.06, 0.07, 0.19]}, "conductivity_mass_in_electron_masses": {"300 K": [1.5, 1.4, 1.4, 1.4], "600 K": [1.4, 1.4, 1.4, 1.4], "900 K": [1.4, 1.4, 1.4, 1.4]}, "seebeck_mass_in_electron_masses": {"300 K": [1.8, 1.8, 1.8, 1.6], "600 K": [1.7, 1.7, 1.7, 1.7], "900 K": [1.8, 1.8, 1.8, 1.8]}, "highest_power_factor_over_relaxation_time_1e10_W_per_m_K2_s": {"300 K": 0.19, "600 K": 0.77, "900 K": 1.6}, "doping_at_that_power_factor_per_cm3": {"300 K": 1e+21, "600 K": 1e+21, "900 K": 1e+21}, "seebeck_coefficient_at_that_power_factor_microvolt_per_K": {"300 K": -7, "600 K": -14, "900 K": -19}, "overlap_of_these_bands_eV": 0.45}, "ground_state": {"method": "r²SCAN", "program": "dft", "energy_above_hull_meV_per_atom": 0, "magnetic_order": "none"}, "notes_on_the_results": {"notes": ["The bands are r²SCAN's, corrected by a fit to HSE06's own levels at 120 k-points. Near the edges the fit misses a point that is left out of it by about 28 meV, on average.", "The bands have an overlap of 0.45 eV, against an overlap of 0.28 eV in r²SCAN with spin–orbit coupling. A narrow gap or an overlap can change much with the method, and these results with it.", "Within 0.3 eV of their bottom, the conduction bands have minima at A (one valley). Near the valence band's top the fit misses one of HSE06's own levels by 48 meV. Valleys with a barrier of under 15 meV between them count as one.", "If the real crystal has a gap, even HSE06 may leave it too narrow or closed, since the structure was relaxed without one, which can move the bonds that set it.", "The undoped crystal's own electrons and holes change the coefficient by 10 μV/K or more up to 10²¹ per cm³ at 300 K, up to 10²¹ at 600 K and up to 10²¹ at 900 K, and the second set's often at heavier doping and lower temperature too. Those values, of which some even have their sign reversed, hang on the overlap, and on giving electrons and holes the same relaxation time.", "The undoped values hang on the overlap, and the coefficient above all on the assumption that electrons and holes have the same relaxation time.", "The highest power factor is sought among the dopings of 10¹⁷ to 10²¹ per cm³ that give the coefficient the carriers' own sign, and leave the Fermi level within 0.5 eV of the overlap. At 300, 600 and 900 K it is still rising at one of those limits. At 300, 600 and 900 K its coefficient is under 100 μV/K in size, so the carriers' own conduction of heat would leave a poor thermoelectric."]}, "run_times": {"this_property": ["r²SCAN+SOC single point with band energies, 6 runs (2 atoms, 13×13×13 k-mesh): from 16 s (bands at 32 k-points) to 27 s (bands at 133 k-points) on 4 vCPUs, summing to 2.0 min.", "Gaussian-process model of a hybrid's correction to the bands, 5 runs: 1 to 2 s each on 4 vCPUs (Intel Xeon), summing to 9 s.", "HSE06+SOC single point with band energies, 4 runs (2 atoms, 7×7×7 k-mesh, light settings): from 79 s to 3.9 min (both of those: bands at 20 k-points) on 16 vCPUs, summing to 8.9 min.", "BoltzTraP2, band interpolation and Boltzmann transport (2 atoms, 8 bands, 383 irreducible k-points): 18 s on 4 vCPUs (Intel Xeon).", "BoltzTraP2, band interpolation and search for valleys (2 atoms, 8 bands, 383 irreducible k-points): 12 s on 4 vCPUs (Intel Xeon).", "Together these used 2.6 vCPU-hours."]}}